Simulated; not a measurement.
{"formula": "K3NaP2O7", "space_group": "C222_1", "property": "refractive index and optical absorption", "method": {"name": "r²SCAN by independent particles, moved to HSE06's gap, without excitons, local fields, phonons or spin–orbit coupling", "program": "dft", "known_error": "In our tests on 54 crystals with direct gaps over 1.2 eV, it missed the refractive index measured below the gap by 3% on average, while Abbe numbers were about a quarter too high, and absorption near the edge was often only half the measured."}, "notes": ["The onsets share the error of HSE06's gap. In our tests on 19 crystals other than halides to which it gave over 6 eV, HSE06 missed the measured gap, mostly an edge of absorption, by 0.65 eV on average, and was usually too narrow.", "The remaining notes are on the crystal's structure and ground state.", "The gap in r²SCAN is typically 20 to 30% too narrow, by our tests."], "values": {"refractive_index_at_long_wavelengths": 1.52, "electronic_permittivity": 2.3, "refractive_index_at_589_nm": 1.53, "refractive_index_at_589_nm_by_polarisation": {"along a": 1.53, "along b": 1.53, "along c": 1.52}, "birefringence_at_long_wavelengths": 0.01, "birefringence_at_589_nm": 0.01, "abbe_number": 78, "onset_of_direct_absorption_at_1_per_μm_eV": 7.66, "onset_above_band_gap_eV": 1.24, "onset_of_direct_absorption_at_10_per_μm_eV": 8.39, "direct_absorption_at_589_nm_per_μm": 0, "efficiency_of_an_ideal_solar_cell_0.5_μm_thick_by_direct_absorption_percent": 0.0}, "structure": {"cell": {"a": 6.062, "b": 9.884, "c": 13.491}, "sites": [["K", "4a", 0.1169, 0, 0], ["K", "8c", 0.1002, 0.3442, 0.1144], ["Na", "4b", 0, 0.9956, 0.25], ["P", "8c", 0.1099, 0.3154, 0.8507], ["O", "4b", 0, 0.6189, 0.25], ["O", "8c", 0.0681, 0.3269, 0.5706], ["O", "8c", 0.1789, 0.1709, 0.8275], ["O", "8c", 0.1919, 0.0938, 0.3715]], "relaxed_in": "r²SCAN", "starting_structure": "a guess, made by putting other elements into another crystal's structure, and relaxing or resizing it with learned potentials"}, "ground_state": {"method": "r²SCAN", "program": "dft", "energy_above_hull_meV_per_atom": 0, "magnetic_order": "none"}, "notes_on_the_results": {"notes": ["Every transition is moved up by 1.10 eV, which makes the least direct gap 6.44 eV, as in HSE06. The band gap in HSE06 is 6.41 eV, and without phonons nothing is absorbed between the two.", "The transition across r²SCAN's least direct gap, at Γ, is forbidden or nearly so: its Kane energy 2|p|²/m is under 0.01 eV. The first transition at that point whose mean Kane energy is 1 eV or more lies 1.39 eV higher.", "Direct absorption that is under 1 per μm, but can still matter in a thick piece, begins at the least direct gap of 6.44 eV.", "Some polarisation reaches 1 per μm at 7.56 eV, and at 7.76 eV all of them do, a spread of 0.20 eV. By axis, it is first reached at 7.63 eV along a, 7.56 eV along b and 7.76 eV along c.", "Up to 13 eV, the mean ε₂, smoothed by 0.1 eV, has a peak of 2.2 at 10.9 eV."]}, "run_times": {"this_property": ["HSE06 single point with band energies (26 atoms, 16 k-points, bands at 4 k-points): 25 s on 16 vCPUs (AMD EPYC).", "r²SCAN single point with independent-particle optics (26 atoms, 75 k-points, 172 bands, k·p interpolation between the k-points): 2.6 min on 4 vCPUs (Intel Xeon).", "r²SCAN single point with independent-particle optics (26 atoms, 75 k-points, 1 k-point for the optics, 52 empty bands): 76 s on 4 vCPUs (Intel Xeon).", "Together these used 22 vCPU-minutes."]}}